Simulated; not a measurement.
{"formula": "Ba2RhIr3Sn4", "space_group": "P-4m2", "property": "Mössbauer parameters", "of": {"nucleus": "193Ir"}, "method": {"name": "r²SCAN", "program": "our DFT code", "known_error": "These runs use's own PAW data, which differ from the ground state's."}, "notes": ["Spin–orbit coupling is left out, which can move the gradients at and beside Ir and Sn. In our tests it moved some heavy elements' by next to nothing, and Bi's in Bi₂Se₃ by over half.", "The line was fitted to shifts from −2.26 to +0.26 mm/s, so one outside that range may be further off."], "values": {"sites": {"Ir1": {"isomer_shift_mm_per_s": -0.42, "quadrupole_splitting_mm_per_s": 1.2, "Vzz_1e21_V_per_m2": 7.75, "asymmetry": 0, "Vzz_axis": "along c"}, "Ir2": {"isomer_shift_mm_per_s": 0.28, "quadrupole_splitting_mm_per_s": -1.62, "Vzz_1e21_V_per_m2": -10.5, "asymmetry": 0.03, "Vzz_axis": "along c (towards a neighbouring Sn)"}}, "mean_isomer_shift_mm_per_s": 0.05}, "structure": {"cell": {"a": 4.628, "c": 10.881}, "sites": [["Ba", "2g", 0, 0.5, 0.2457], ["Rh", "1a", 0, 0, 0], ["Ir", "1b", 0.5, 0.5, 0], ["Ir", "2g", 0, 0.5, 0.6276], ["Sn", "1c", 0.5, 0.5, 0.5], ["Sn", "1d", 0, 0, 0.5], ["Sn", "2g", 0, 0.5, 0.8772]], "relaxed_in": "r²SCAN", "starting_structure": "a calculated one from the Alexandria database"}, "ground_state": {"method": "r²SCAN", "program": "our DFT code", "energy_above_hull_meV_per_atom": 6, "magnetic_order": "none"}, "repeats": [{"of": "a Mössbauer calculation", "report": ["Mössbauer parameters of ¹⁹³Ir, by VASP in r²SCAN, for the crystal at rest and without moments. Every atom is held where it was in our DFT code's calculation of the quadrupole splitting.", "Ir1: quadrupole splitting +2.52 mm/s, from Vzz = +16.4 along c and η = 0.", "Ir2: quadrupole splitting −1.91 mm/s, from Vzz = −12.4 along c (towards a neighbouring Sn) and η = 0.02.", "Vzz is in 10²¹ V/m², and the splitting is for Q = +751 mb.", "Spin–orbit coupling is left out, which can move the gradients at and beside Ir and Sn.", "By ABINIT in r²SCAN, with every atom held where it was in our DFT code's calculation, the isomer shift of ¹⁹³Ir is −0.43 mm/s at Ir1 and +0.25 mm/s at Ir2, with a mean of +0.02. ABINIT freezes the core electrons, so it has a straight-line calibration of its own, which misses 7 measured sites by 0.18 mm/s on average.", "ABINIT's shift is for our DFT code's structure, and comes from a line of its own, fitted to nearly the same measured crystals. The number of sites follows from the structure, which the repeat holds, so it isn't checked.", "In our repeats of about 150 crystals, VASP's gradients of over 10²¹ V/m² at Os to Hg differed in size from those of our DFT code by a median 19%, and were the larger four times in five."]}], "notes_on_the_results": {"notes": ["The parameters are for atoms at rest. Velocities are for the γ ray of 73 keV. The splitting has the sign of eQVzz, for the ground level's tabulated quadrupole moment Q of +751 mb (Stone, IAEA, INDC(NDS)-0833, 2021). A site's number counts its element's sites in the structure's order.", "By Löwdin's projections in our DFT code, Ir1's d orbitals hold 8.19 electrons, and dxy + dx²−y² − (dxz + dyz)/2 − dz² is −0.23, with z along the axis of Vzz; Ir2's d orbitals hold 8.26 electrons, and dxy + dx²−y² − (dxz + dyz)/2 − dz² is −0.01, with z along the axis of Vzz. These counts move charge from anions to cations, so they compare only between sites with like neighbours, and to about 0.03 electron. A positive imbalance makes Vzz more positive, but uneven p orbitals, which aren't counted, often outweigh it.", "The isomer shift is against Ir metal, from the density at the nucleus by a straight line that is fitted to the measured shifts of 7 sites. So few sites make the known error itself unsure, and five of them are complex ions, which we calculated in salts of our own choice."]}, "run_times": {"this_property": ["Our DFT code, r²SCAN single point with electric field gradients (10 atoms, 1,620 k-points): 2.9 min on 4 vCPUs (Intel Xeon).", "Our DFT code, r²SCAN single point with electric field gradients on a coarser k-mesh as a check (10 atoms, 784 k-points): 35 s on 4 vCPUs (Intel Xeon).", "Our DFT code, r²SCAN single point (10 atoms, 384 k-points): 43 s on 4 vCPUs (AMD EPYC).", "Together these used 17 vCPU-minutes."]}}